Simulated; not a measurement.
{"formula": "LaCoGa", "space_group": "P2_1/c", "property": "optical response and colour of a metal", "method": {"name": "r²SCAN", "program": "dft", "known_error": "In our tests on 21 metals, its reflectance near 633 nm missed the measured one by 4 percentage points in the median, but by 19 to 28 in copper, TiN and AuAl₂, and in an earlier test by 38 in VN."}, "notes": ["The spectrum is that of independent particles, without local fields or spin–orbit coupling. The free electrons' damping isn't calculated, but taken as 0.1 eV. The transitions between bands are smeared by 0.1 eV, and their lifetimes, which would smooth peaks and dips, are left out.", "A reflectance is a flat surface's at normal incidence, and the colour is that of its mirror reflection in daylight. They and ε are means over polarisations. The film is free-standing and has that mean ε, and the sunlight is AM1.5G. The sphere is far smaller than the wavelength, and a value for a range is a mean over photon energy.", "r²SCAN misplaces the f levels of La, so the transitions from or to them are unreliable.", "The lowest plasmon is taken as the first energy at which ε₁ rises through zero with an ε₂ under 2, or under 5 if that zero is sharp. The strongest peak of energy loss can lie far higher. Over 8 eV ε₁ often grazes zero, so the plasmon can be many eV wide, and another zero could have counted. Its energy hasn't been tested against measurement.", "The remaining notes are on the crystal's structure and ground state.", "r²SCAN puts the magnetic metals Cr, Fe and Co too low in energy beside many of their compounds, so one that has been made can seem unstable, most of all where that element is among its competing phases."], "caution": "The crystal's structure or ground state is in some doubt; see the notes after the results.", "values": {"unscreened_plasma_energy_of_free_electrons_eV": 2.08, "least_unscreened_plasma_energy_over_polarisations_eV": 1.82, "polarisation_of_plasmon_and_onset": "in the direction in which the crystal conducts best", "lowest_plasmon_eV": 13.14, "interband_onset_eV": null, "reflectance_percent": {"450 nm": 47, "550 nm": 50, "633 nm": 50, "650 nm": 50}, "permittivity_at_633_nm": {"ε1": 6.1, "ε2": 22}, "interband_ε2": {"0.5 eV": 54, "0.75 eV": 32, "1 eV": 25, "1.25 eV": 21, "1.5 eV": 22, "2 eV": 22, "3 eV": 16, "5 eV": 8.1}, "colour_CIELAB": {"L*": 76, "a*": 0, "b*": 2, "C*": 2}, "sunlight_absorbed_by_an_opaque_piece_percent": 49, "daylight_through_a_10_nm_film_percent": 23, "width_of_hyperbolic_range_eV": 0.0, "absorption_of_a_small_sphere_in_water_um2_per_um3": {"400 to 700 nm": 13, "700 to 1350 nm": 5.4}, "mean_interband_ε2_from_800_to_2500_nm": 28}, "structure": {"cell": {"a": 6.034, "b": 6.19, "c": 8.499, "beta": 128.57}, "sites": [["La", "4e", 0.1808, 0.1402, 0.3988], ["Co", "4e", 0.3433, 0.6288, 0.3398], ["Ga", "4e", 0.3361, 0.6422, 0.6177]], "relaxed_in": "r²SCAN", "starting_structure": "a calculated one from the Alexandria database"}, "ground_state": {"method": "r²SCAN", "program": "dft", "energy_above_hull_meV_per_atom": 69, "magnetic_order": "none"}, "notes_on_the_results": {"notes": ["The free electrons' plasma energy is 2.08 eV (2.5 nearly perpendicular to the ab plane, 1.9 at 4° from a and 1.8 along b). The plasmon is given for light polarised in the direction in which the crystal conducts best. That polarisation's ε₁ first rises through zero at 0.75 eV, but with an ε₂ of 29 that is too damped to count as a plasmon. The lowest zero that is sharp, or has little loss, is the plasmon at 13.14 eV.", "For light polarised in the direction in which the crystal conducts best, the ε₂ of the transitions between bands is already over 1 at 0.3 eV, the lowest energy that is looked at, so no onset is given. A clear window, in which it stays under 1 just above the plasmon, is looked for only where the plasmon lies under 5 eV.", "At 633 nm, by axis, ε is 3.2 + 23i at 8° from a, 6.3 + 27i nearly perpendicular to the ab plane and 8.7 + 17i along b. Depending on the polarisation, the reflectance runs from 45 to 60%, a contrast of 15 points.", "The absorption of a small sphere of it in water has no strong, clear peak between 0.5 and 5 eV, but rises to 65 μm² per μm³ by 5 eV. The sphere's plasmon needs ε₁ near −3.5 and a small ε₂.", "From 2.21 eV to 3.37 eV, ε₁ is negative for one polarisation and positive for another, and that is the widest of several such stretches. But to count as hyperbolic it has to be larger in size than ε₂ in both, and no such range is 0.05 eV wide. Within that stretch it comes nearest at 3.08 eV, where ε is −3.0 + 19i nearly perpendicular to the bc plane and 2.5 + 14i at 5° from c.", "The remaining notes are on the crystal's structure and ground state.", "Another structure of this formula, one built by analogy with a form of CeCoGa, in space group C2/m, lies 12 meV per atom below the crystal."]}, "run_times": {"this_property": ["r²SCAN single point with independent-particle optics (12 atoms, 240 k-points, 120-point k-mesh for the optics, 222 bands, k·p interpolation between the k-points): 51 s on 16 vCPUs (AMD EPYC)."]}}